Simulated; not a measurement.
{"series": "Guests put into the same voids of amorphous TaN, in which only the guest changes", "guest": "Ga", "host": "amorphous TaN", "what": "One extra Ga atom, put in turn into each cell's roomiest void and the roomiest that lies 4.5 Å or more from that, and the lowest way that was found out of the place in which it comes to rest. That can be the site of a host atom, which it has pushed away. These are single hops, often uphill or with neighbours moving too, and not a path across the film.", "method": "Plane-wave PAW DFT in our DFT code, in neutral cells at the host's own lattice, with a Gaussian smearing of 0.1 eV and no vibrational terms. r²SCAN relaxed the atoms to about 0.025 eV/Å, and ran climbing-image elastic bands to 0.06, at the one k-point (¼, ¼, ¼) and without the program's default test that a top has only one unstable direction. Its energies are single points with a search for lower electronic states, on a shifted 2×2×2 mesh, with a smooth cutoff centred on 510 eV, and are extrapolated to no smearing. PBEsol and RPBE have the same structures, scaled to the host's volume in that functional, with no relaxation or search of their own, so a very low barrier can come out negative. They start from r²SCAN's state, or for a foreign guest from V to Ni afresh, with a moment on it.", "search": "The learned potential PET-MAD-S 1.6 let the guest fall, up to six times, to any lower state that it found within 2 Å or behind a barrier under 0.3 eV. It then pulled it in up to 16 directions until it rested in a well 2 Å or more away, and relaxed up to six of those paths. r²SCAN ran up to four of the lowest. From r²SCAN's start, another learned potential then made bands to up to 32 points around the guest, and r²SCAN ran up to three of the lowest. Where r²SCAN met a lower start, both searches proposed again from there, for up to six rounds in all. r²SCAN's lowest band from the last start that moves the guest 1.8 Å or more is given, with any that ends in a well preferred. In 3 of the voids a like guest's result pointed to a much lower path or site, so its path, or its whole structure with this guest in its place, was tried too, with more rounds from any lower start. ", "definitions": "The solution energy is the cell's with the guest, less the host's and that of an atom of the guest's element. Where the host relaxed to a lower state once the guest was taken out, that state is the reference (host_settled_by_eV). The barrier is the path's top over its start, and the top over the element is the sum of those two. Any settling of the glass along the path counts in its top and end. Where the guest's resting place includes the chief moves of a still lower state, which the same cell reached once a guest was taken out in another run, that one is the reference (host_settled_in_another_run_by_eV). An element's reference is its crystal, relaxed in each functional: orthorhombic (α) Ga. A rate is (kT/h) exp(−barrier/kT), with that prefactor assumed, for a guest that is already at the start. It ignores the hop back, and so is no rate of diffusion. Neighbours lie within 0.45 Å of the sum of the two covalent radii. Charges and volumes are Bader's, and are null where the program warned of unstable basins at or beside the guest, and for Be, whose charges proved erratic. Moments are Hirshfeld's, and in a host that is otherwise no magnet a small one on the cell alone may be an artefact. atoms_near lists those within 3.6 Å of the guest, by their x, y and z from it in Å. band is at the one k-point, and gives each image's distance of the guest from its start in Å, and its energy in eV. Of the other bands, an unfinished one was usually stopped as too high, so its top is no saddle, and one to no well ends under 0.05 eV below its top. band's_warnings are the program's own codes. estimated_change_at_a_relaxed_volume_eV comes from the pressures and the bulk modulus, and isn't included in any value.", "lab_check": "This missed its check. It rests on three loose measurements of Cu's activation energy, with a mark of 25% on average. The last probably includes the energy of solution, and our mean top over the element is 58% under it. We found no value that we could use for amorphous Ta–N, Ta–Si–N, Ti–Si–N, W–N or a carbide. In 32 scored cases in metallic glasses the same barrier was on average 53% off, and too low in all. So these single hops' barriers and rates shouldn't be taken for those of long-range diffusion. No solution energy was checked.", "known_errors": "Sites differ, so in nitrides and carbides a case's mean solution energy has a standard error of about 0.24 eV (34% of its typical size), and its mean barrier one of 0.23 eV (18%). In other hosts those are 0.16 eV (26%) and 0.18 eV (16%). A missed path leaves a barrier too high, and a missed site leaves a solution energy too high and usually its barrier too low. A settling of the glass that no run exposed counts as binding, and leaves a solution energy too low. The later rounds of the search lowered the first round's top by over 0.1 eV in 161 of 791 voids. In 5% of hops the motion across the top is chiefly the host's, so the barrier of the guest's own step may differ. In 15 cases, a search twice as hard from another seed moved 90 solution energies by a mean of 0.24 eV (31% of their mean size): 22 down and 14 up by over 0.1 eV, and at worst by 2.0. It moved 88 barriers by a mean of 0.29 eV (22% of their mean size): 22 down and 24 up by over 0.1 eV, and at worst by 2.5. It moved those 15 cases' mean barriers by a mean of 0.16 eV (12% of their mean size). Going from the one k-point to the mesh moved 1309 barriers of voids and vacancies by a mean of 0.05 eV (5% of their mean size), and a 3×3×3 mesh then moved 16 voids' barriers by a mean of 0.02 eV (1% of their mean size). VASP's r²SCAN, on the same structures, differed from 23 barriers by a mean of 0.005 eV (0.5% of their mean size). The test of a top's order left 13 voids' barriers unchanged, 12 of them in metallic glasses. Three more, in trial cells of nitrides, gave no comparison, as the repeat found a lower start. No larger cell was tried.", "the_host": {"cells": "3 periodic cells with no surface, chosen from four or five for a low energy and no strong Bragg peak, though so small a cell can be partly ordered or demixed. Learned potentials quenched them from the melt (NEP89, under 1 GPa, at about 600 K/ps; PET-MAD-S 1.6 at about 300 K/ps), with springs to keep hot anions from pairing. The learned PET-MAD-S 1.6 annealed each briefly and kept whichever of 430 or more local disturbances, swaps of unlike atoms among them, lowered it, and r²SCAN relaxed it to about zero stress. Such a glass can still settle further, and a deposited film can be more porous, less pure or crystalline.", "atoms_in_a_cell": {"N": 56, "Ta": 56}, "in_r²SCAN_without_spin": {"density_g_cm3": 13.41, "one_cell's_rough_bulk_modulus_GPa": 250, "states_at_the_Fermi_level_per_eV_and_atom": 0.26, "mean_Bader_charges_e": {"N": -1.7, "Ta": 1.7}}}, "over_the_voids": {"solution_energy_eV": {"count": 6, "mean": {"PBEsol": 0.85, "RPBE": 1.34}, "r²SCAN's_range": [0.4, 1.95], "r²SCAN's_standard_error": 0.21, "methods'_agreement_beyond_0.05_eV": {"on_each_member's_sign": {"agree": 6, "disagree": 0}, "on_each_pair's_order": {"agree": 13, "disagree": 0, "too_close_to_tell": 2}}}, "barrier_eV": {"count": 6, "mean": {"r²SCAN": 1.67, "PBEsol": 1.59, "RPBE": 1.47}, "r²SCAN's_range": [0.83, 3.96], "r²SCAN's_standard_error": 0.47, "methods'_agreement_beyond_0.05_eV": {"on_each_member's_sign": {"agree": 6, "disagree": 0}, "on_each_pair's_order": {"agree": 13, "disagree": 1, "too_close_to_tell": 1}}}, "top_over_the_element_eV": {"count": 6, "mean": {"r²SCAN": 2.86, "PBEsol": 2.45, "RPBE": 2.82}, "r²SCAN's_range": [4.36], "r²SCAN's_standard_error": 0.32, "methods'_agreement_beyond_0.05_eV": {"on_each_member's_sign": {"agree": 6, "disagree": 0}, "on_each_pair's_order": {"agree": 12, "disagree": 2, "too_close_to_tell": 1}}}}, "voids": [{"cell": 1, "doubts": ["Some of these results are doubtful; see the notes after them."], "solution_energy_eV": {"PBEsol": 0.7, "RPBE": 1.12}, "barrier_eV": {"r²SCAN": 1.26, "PBEsol": 1.24, "RPBE": 1.25}, "top_over_the_element_eV": {"r²SCAN": 2.34, "PBEsol": 1.94, "RPBE": 2.37}, "end_over_start_eV": {"r²SCAN": 1.03, "PBEsol": 1.18, "RPBE": 1.22}, "log10_of_the_hop's_rate_per_s": {"100 °C": {"r²SCAN": -4.1, "PBEsol": -3.8, "RPBE": -4.0, "spread": 0.3}, "400 °C": {"r²SCAN": 3.7, "PBEsol": 3.9, "RPBE": 3.8, "spread": 0.2}}, "host_settled_by_eV": {"r²SCAN": 0.46}, "in_r²SCAN": {"start's_distance_from_the_void_Å": 0.3, "at_the_start": {"neighbours": {"Ta": {"count": 8, "shortest_Å": 2.6, "mean_Å": 2.89}}, "charge_e": -0.22, "volume_Å³": 16.3, "moment_μB": 0.0, "atoms_near": "N 1.65 -1.90 0.17; N -2.54 0.19 0.54; Ta 0.49 2.44 -0.76; N -0.87 2.37 0.95; Ta 0.37 -2.21 -1.53; N -1.12 -2.54 -0.01; Ta -1.71 -1.36 1.77; Ta -0.77 0.31 -2.83; Ta 0.76 1.80 2.22; N -0.91 0.36 2.83; Ta -2.50 -1.34 -1.01; Ta -2.31 1.77 -0.80; Ta 2.87 -0.41 -1.01; N 1.34 -0.75 -2.69; N 2.03 0.22 2.47; N 2.00 2.49 0.61; N 0.55 2.06 -2.74; N -1.29 -1.81 -2.75; Ta 0.32 -3.36 1.25"}, "host_atoms_displaced_over_1_Å_at_the_start": {}, "rise_in_the_cell's_pressure_on_insertion_GPa": 0.84, "estimated_change_at_a_relaxed_volume_eV": {"solution_energy": -0.05, "barrier": 0.03}, "at_the_top": {"neighbours": {"Ta": {"count": 8, "shortest_Å": 2.64, "mean_Å": 2.92}}, "charge_e": -0.36, "volume_Å³": 16.8, "moment_μB": 0.0, "atoms_near": "Ta -0.21 -2.00 -1.71; Ta 2.32 -0.14 -1.38; Ta 0.03 2.47 -1.10; N 1.58 0.40 2.24; Ta 0.30 2.00 1.95; N -1.69 -2.33 -0.25; N -1.31 2.51 0.63; Ta -2.17 -1.22 1.49; N -1.37 0.53 2.55; N 1.52 2.60 0.30; N -3.00 0.30 0.25; N 0.95 -2.89 0.04; Ta 2.46 -1.30 1.29; N 0.76 -0.59 -3.00; Ta 0.15 -0.90 3.08; Ta -1.29 0.34 -3.02; Ta -2.77 1.88 -1.09; Ta -3.07 -1.21 -1.33"}, "moving_most_across_the_top": "N, 4.1 Å from the guest", "at_the_end": {"neighbours": {"N": {"count": 1, "shortest_Å": 2.06, "mean_Å": 2.06}, "Ta": {"count": 7, "shortest_Å": 2.6, "mean_Å": 2.83}}, "charge_e": -0.21, "volume_Å³": 16.5, "moment_μB": 0.0}, "jump_Å": 1.85, "neighbours_left_behind": 4, "other_atoms_that_moved_over_1_Å": ["N 1.4"], "band": [[0.0, 0.0], [0.2, 0.42], [0.4, 1.15], [0.6, 1.06], [0.6, 1.22], [0.6, 1.18], [1.1, 1.14], [1.5, 1.1], [1.9, 0.98]], "other_bands'_tops_eV": ["2.17", "2.30", "1.98 (to no well)", "2.57 (unfinished)", "3.84 (unfinished)"], "moved_with_spin": false, "rise_in_the_cell's_pressure_from_start_to_top_GPa": -0.44}, "notes_on_the_results": {"doubts": ["The motion across the top is chiefly that of other atoms, so the barrier of the hopping atom's own step may differ.", "The host settled by 0.5 eV around this guest, so its cell is no longer quite the one that other guests met."]}}, {"cell": 1, "solution_energy_eV": {"r²SCAN": 0.4, "PBEsol": 0.08, "RPBE": 0.71}, "barrier_eV": {"r²SCAN": 3.96, "PBEsol": 3.73, "RPBE": 3.72}, "top_over_the_element_eV": {"r²SCAN": 4.36, "PBEsol": 3.81, "RPBE": 4.43}, "end_over_start_eV": {"r²SCAN": 3.8, "PBEsol": 3.63, "RPBE": 3.56}, "log10_of_the_hop's_rate_per_s": {"100 °C": {"r²SCAN": -40.6, "PBEsol": -37.5, "RPBE": -37.3, "spread": 3.3}, "400 °C": {"r²SCAN": -16.5, "PBEsol": -14.8, "RPBE": -14.7, "spread": 1.8}}, "host_settled_in_another_run_by_eV": {"r²SCAN": 0.46}, "in_r²SCAN": {"start's_distance_from_the_void_Å": 0.5, "at_the_start": {"neighbours": {"N": {"count": 1, "shortest_Å": 2.16, "mean_Å": 2.16}, "Ta": {"count": 8, "shortest_Å": 2.6, "mean_Å": 2.97}}, "charge_e": -0.25, "volume_Å³": 18.0, "moment_μB": 0.0}, "host_atoms_displaced_over_1_Å_at_the_start": {"N": 5}, "rise_in_the_cell's_pressure_on_insertion_GPa": -0.17, "estimated_change_at_a_relaxed_volume_eV": {"solution_energy": 0.01, "barrier": -0.08}, "at_the_top": {"neighbours": {"N": {"count": 4, "shortest_Å": 1.91, "mean_Å": 2.11}, "Ta": {"count": 5, "shortest_Å": 2.49, "mean_Å": 2.64}}, "charge_e": 0.74, "volume_Å³": 11.8, "moment_μB": 0.0, "atoms_near": "N -0.46 0.19 1.84; N 0.78 1.89 -0.26; N 0.05 -2.17 0.32; N -1.71 1.24 -0.82; Ta 0.60 -1.62 -1.78; Ta 0.05 1.27 -2.18; Ta 1.41 -1.24 1.95; Ta 0.90 1.89 1.75; Ta -2.48 0.72 1.02; N -1.13 -0.64 -2.62; Ta -1.63 -2.56 1.48; N 1.77 0.55 3.04"}, "moving_most_across_the_top": "the guest", "at_the_end": {"neighbours": {"N": {"count": 3, "shortest_Å": 2.0, "mean_Å": 2.07}, "Ta": {"count": 8, "shortest_Å": 2.47, "mean_Å": 2.9}}, "charge_e": 0.46, "volume_Å³": 12.1, "moment_μB": 0.0}, "jump_Å": 3.57, "neighbours_left_behind": 7, "other_atoms_that_moved_over_1_Å": [], "band": [[0.0, 0.0], [0.1, 0.1], [0.1, 0.09], [0.3, 0.16], [0.8, 0.79], [1.3, 1.9], [1.9, 3.33], [2.5, 3.8], [2.9, 3.88], [3.3, 3.82], [3.6, 3.75]], "other_bands'_tops_eV": ["5.54 (unfinished)", "5.60 (unfinished)", "6.54 (unfinished)"], "moved_with_spin": false, "rise_in_the_cell's_pressure_from_start_to_top_GPa": 1.29}}, {"cell": 2, "solution_energy_eV": {"PBEsol": 0.79, "RPBE": 1.31}, "barrier_eV": {"RPBE": 0.96}, "top_over_the_element_eV": {"PBEsol": 1.73, "RPBE": 2.27}, "end_over_start_eV": {"PBEsol": 0.77, "RPBE": 0.8}, "log10_of_the_hop's_rate_per_s": {"100 °C": {"r²SCAN": -1.7, "PBEsol": 0.2, "RPBE": -0.1, "spread": 1.9}, "400 °C": {"r²SCAN": 5.1, "PBEsol": 6.1, "RPBE": 6.0, "spread": 1.0}}, "in_r²SCAN": {"start's_distance_from_the_void_Å": 2.9, "at_the_start": {"neighbours": {"N": {"count": 2, "shortest_Å": 2.12, "mean_Å": 2.12}, "Ta": {"count": 7, "shortest_Å": 2.57, "mean_Å": 2.88}}, "charge_e": 0.23, "volume_Å³": 14.3, "moment_μB": 0.0, "atoms_near": "N 1.73 0.93 -0.79; N -0.54 -1.51 -1.40; N -2.19 -0.35 1.16; Ta -2.05 1.53 -0.14; Ta 2.26 -1.18 -0.60; Ta -0.98 0.75 2.49; Ta 1.11 -1.47 2.16; N 2.64 -0.28 1.32; Ta -2.59 -1.47 -0.50; Ta 0.83 2.73 -1.10; N 0.53 2.11 2.39; Ta -0.30 -3.24 -0.30; N 1.47 -2.89 0.65; N -1.35 2.46 -1.86; N 2.17 -0.65 -2.74; N -0.33 3.55 0.29"}, "host_atoms_displaced_over_1_Å_at_the_start": {}, "rise_in_the_cell's_pressure_on_insertion_GPa": 1.06, "estimated_change_at_a_relaxed_volume_eV": {"solution_energy": -0.02, "barrier": -0.01}, "at_the_top": {"neighbours": {"N": {"count": 2, "shortest_Å": 1.89, "mean_Å": 2.08}, "Ta": {"count": 5, "shortest_Å": 2.56, "mean_Å": 2.83}}, "charge_e": 0.51, "volume_Å³": 14.8, "moment_μB": 0.0}, "moving_most_across_the_top": "the guest", "at_the_end": {"neighbours": {"N": {"count": 1, "shortest_Å": 2.05, "mean_Å": 2.05}, "Ta": {"count": 7, "shortest_Å": 2.65, "mean_Å": 2.98}}, "charge_e": 0.23, "volume_Å³": 15.4, "moment_μB": 0.0}, "jump_Å": 2.05, "neighbours_left_behind": 4, "other_atoms_that_moved_over_1_Å": [], "band": [[0.0, 0.0], [0.1, 0.41], [0.3, 0.49], [0.6, 0.65], [1.2, 1.01], [1.6, 1.11], [2.0, 0.95]], "other_bands'_tops_eV": ["3.35", "3.54 (unfinished)", "3.66 (unfinished)"], "moved_with_spin": false, "rise_in_the_cell's_pressure_from_start_to_top_GPa": 0.31}}, {"cell": 2, "solution_energy_eV": {"r²SCAN": 1.49, "PBEsol": 1.2, "RPBE": 1.61}, "barrier_eV": {"PBEsol": 1.02, "RPBE": 1.06}, "top_over_the_element_eV": {"r²SCAN": 2.64, "PBEsol": 2.22, "RPBE": 2.67}, "end_over_start_eV": {"r²SCAN": 0.84, "PBEsol": 0.93, "RPBE": 0.89}, "log10_of_the_hop's_rate_per_s": {"100 °C": {"r²SCAN": -2.6, "PBEsol": -0.9, "RPBE": -1.4, "spread": 1.7}, "400 °C": {"r²SCAN": 4.5, "PBEsol": 5.5, "RPBE": 5.2, "spread": 1.0}}, "in_r²SCAN": {"start's_distance_from_the_void_Å": 0.5, "at_the_start": {"neighbours": {"N": {"count": 2, "shortest_Å": 2.03, "mean_Å": 2.06}, "Ta": {"count": 7, "shortest_Å": 2.57, "mean_Å": 2.85}}, "charge_e": 0.32, "volume_Å³": 13.6, "moment_μB": 0.0, "atoms_near": "N -1.56 -0.51 1.20; N 1.24 0.75 1.50; Ta -0.90 1.97 -1.38; Ta -0.74 -2.48 0.46; N -2.34 0.62 -1.06; N 1.25 2.22 -0.83; Ta 1.98 -2.01 -0.14; N 0.39 -2.35 -1.55; Ta -0.06 -0.29 2.87; Ta 2.78 0.91 -0.04; N 2.52 -0.27 -1.65; Ta 0.48 2.68 1.33; Ta -2.41 1.58 1.06; N -0.95 1.78 2.49; Ta -3.22 -1.07 -0.20; N -1.09 3.35 0.21; N 3.27 -0.85 1.05; Ta 1.69 1.49 -2.76"}, "host_atoms_displaced_over_1_Å_at_the_start": {}, "rise_in_the_cell's_pressure_on_insertion_GPa": 1.41, "estimated_change_at_a_relaxed_volume_eV": {"solution_energy": -0.04, "barrier": -0.01}, "at_the_top": {"neighbours": {"N": {"count": 3, "shortest_Å": 2.02, "mean_Å": 2.06}, "Ta": {"count": 7, "shortest_Å": 2.6, "mean_Å": 2.93}}, "charge_e": 0.8, "volume_Å³": 12.5, "moment_μB": 0.0, "atoms_near": "N -0.93 1.12 1.41; N 0.14 -1.21 -1.68; N 0.82 1.70 -0.91; N -1.65 0.95 -1.53; Ta -0.12 -2.60 -0.01; Ta 0.43 2.52 0.97; N 1.64 -2.10 1.02; Ta -1.81 -0.78 2.09; Ta 1.00 0.46 -2.69; Ta 2.57 -1.26 -0.68; Ta 2.82 1.52 -0.39; Ta -2.80 1.63 0.14; N -2.01 -2.52 0.79; Ta -1.85 -0.86 -2.81; N -0.21 -0.35 3.47"}, "moving_most_across_the_top": "the guest", "at_the_end": {"neighbours": {"N": {"count": 4, "shortest_Å": 1.97, "mean_Å": 2.04}, "Ta": {"count": 6, "shortest_Å": 2.63, "mean_Å": 2.87}}, "charge_e": 1.0, "volume_Å³": 11.3, "moment_μB": 0.0}, "jump_Å": 3.13, "neighbours_left_behind": 8, "other_atoms_that_moved_over_1_Å": [], "band": [[0.0, 0.0], [0.5, 0.25], [1.0, 0.46], [1.5, 0.76], [1.9, 0.95], [2.4, 1.09], [2.7, 1.23], [3.1, 0.95]], "other_bands'_tops_eV": ["1.23", "1.47 (unfinished)", "1.51 (unfinished)", "2.26 (unfinished)"], "moved_with_spin": false, "rise_in_the_cell's_pressure_from_start_to_top_GPa": 0.23}}, {"cell": 3, "solution_energy_eV": {"r²SCAN": 1.95, "PBEsol": 1.56, "RPBE": 2.12}, "barrier_eV": {"r²SCAN": 0.83, "PBEsol": 1.0, "RPBE": 0.42}, "top_over_the_element_eV": {"r²SCAN": 2.78, "PBEsol": 2.56, "RPBE": 2.53}, "end_over_start_eV": {"r²SCAN": 0.57, "PBEsol": 0.81, "RPBE": 0.21}, "log10_of_the_hop's_rate_per_s": {"100 °C": {"r²SCAN": 1.6, "PBEsol": -0.6, "RPBE": 7.3, "spread": 7.9}, "400 °C": {"r²SCAN": 6.9, "PBEsol": 5.7, "RPBE": 10.0, "spread": 4.3}}, "in_r²SCAN": {"start's_distance_from_the_void_Å": 0.4, "at_the_start": {"neighbours": {"N": {"count": 3, "shortest_Å": 2.0, "mean_Å": 2.07}, "Ta": {"count": 8, "shortest_Å": 2.65, "mean_Å": 3.04}}, "charge_e": 0.79, "volume_Å³": 12.5, "moment_μB": 0.0, "atoms_near": "N 1.47 -0.65 -1.20; N -0.23 -1.70 1.13; N 0.05 1.51 1.53; Ta -1.93 1.58 0.89; N 1.29 2.17 -1.11; Ta 1.83 -2.05 0.49; N -1.48 -2.07 -1.42; N -2.66 0.89 -0.92; Ta -1.74 -0.24 -2.38; Ta -0.83 -0.42 2.93; N -2.52 -0.05 1.83; Ta 2.95 1.10 -0.35; Ta 1.26 0.79 -2.81; Ta 1.97 1.07 2.35; Ta 0.56 -2.28 -2.25; N -0.78 1.55 -3.02; Ta 0.55 3.43 0.32; Ta -0.88 -3.44 0.13"}, "host_atoms_displaced_over_1_Å_at_the_start": {}, "rise_in_the_cell's_pressure_on_insertion_GPa": 0.85, "estimated_change_at_a_relaxed_volume_eV": {"solution_energy": -0.01, "barrier": -0.3}, "at_the_top": {"neighbours": {"N": {"count": 1, "shortest_Å": 2.03, "mean_Å": 2.03}, "Ta": {"count": 6, "shortest_Å": 2.46, "mean_Å": 2.76}}, "charge_e": -0.08, "volume_Å³": 16.5, "moment_μB": 0.0, "atoms_near": "N 1.43 0.74 1.24; Ta -1.37 -1.81 -0.96; Ta 2.40 0.51 -0.52; Ta -0.39 1.87 1.79; N -1.34 0.23 -2.37; Ta 0.50 -0.56 2.72; N -1.49 0.11 2.40; N -2.74 -0.86 0.12; Ta 0.69 0.20 -2.80; Ta 1.65 -2.47 -1.31; N -2.16 2.27 0.92; N 0.20 -1.95 -2.66; Ta -2.04 -1.93 1.90; N 1.93 1.82 -2.21; Ta 0.73 -3.21 1.25; N -0.16 -3.54 -0.60"}, "moving_most_across_the_top": "the guest", "at_the_end": {"neighbours": {"N": {"count": 1, "shortest_Å": 1.96, "mean_Å": 1.96}, "Ta": {"count": 8, "shortest_Å": 2.41, "mean_Å": 2.79}}, "charge_e": -0.2, "volume_Å³": 15.2, "moment_μB": 0.0}, "jump_Å": 3.3, "neighbours_left_behind": 7, "other_atoms_that_moved_over_1_Å": ["N 1.6", "Ta 1.1", "Ta 1.0"], "band": [[0.0, 0.0], [0.1, 0.39], [0.5, 0.55], [1.3, 0.41], [1.2, 0.38], [1.3, 0.22], [1.3, 0.11], [1.3, 0.47], [1.7, 0.57], [2.6, 0.92], [3.3, 0.7]], "other_bands'_tops_eV": ["1.12", "1.60 (unfinished)", "1.62 (unfinished)", "1.79 (unfinished)", "1.79 (unfinished)", "2.09 (unfinished)"], "moved_with_spin": false, "rise_in_the_cell's_pressure_from_start_to_top_GPa": 3.38}}, {"cell": 3, "solution_energy_eV": {"r²SCAN": 1.1, "PBEsol": 0.79, "RPBE": 1.2}, "barrier_eV": {"r²SCAN": 1.72, "PBEsol": 1.63, "RPBE": 1.44}, "top_over_the_element_eV": {"r²SCAN": 2.82, "PBEsol": 2.42, "RPBE": 2.64}, "end_over_start_eV": {"r²SCAN": 1.63, "PBEsol": 1.58, "RPBE": 1.32}, "log10_of_the_hop's_rate_per_s": {"100 °C": {"r²SCAN": -10.4, "PBEsol": -9.1, "RPBE": -6.6, "spread": 3.8}, "400 °C": {"r²SCAN": 0.3, "PBEsol": 1.0, "RPBE": 2.4, "spread": 2.1}}, "host_settled_in_another_run_by_eV": {"r²SCAN": 0.38}, "in_r²SCAN": {"start's_distance_from_the_void_Å": 0.8, "at_the_start": {"neighbours": {"N": {"count": 2, "shortest_Å": 1.97, "mean_Å": 2.13}, "Ta": {"count": 7, "shortest_Å": 2.54, "mean_Å": 2.89}}, "charge_e": 0.14, "volume_Å³": 14.7, "moment_μB": 0.0, "atoms_near": "N 1.80 -0.21 -0.77; N -1.02 0.59 -1.96; Ta -0.21 1.31 2.16; Ta -1.86 1.76 -0.29; Ta 1.67 -2.03 0.38; N -2.89 -0.18 -0.09; Ta -0.66 -1.46 2.53; Ta 2.61 1.21 0.85; N 0.38 -2.48 -1.73; Ta 0.34 2.11 -2.28; N 0.00 -3.03 1.13; Ta -1.28 -1.43 -2.68; N 2.05 2.48 -0.89; N 2.89 -0.79 1.52; N -0.96 3.05 1.14; Ta 1.94 -1.36 -2.50"}, "host_atoms_displaced_over_1_Å_at_the_start": {"N": 4}, "rise_in_the_cell's_pressure_on_insertion_GPa": 1.81, "estimated_change_at_a_relaxed_volume_eV": {"solution_energy": -0.08, "barrier": -0.23}, "at_the_top": {"neighbours": {"N": {"count": 1, "shortest_Å": 2.0, "mean_Å": 2.0}, "Ta": {"count": 7, "shortest_Å": 2.45, "mean_Å": 2.73}}, "charge_e": -0.19, "volume_Å³": 15.3, "moment_μB": 0.0}, "moving_most_across_the_top": "the guest", "at_the_end": {"neighbours": {"N": {"count": 2, "shortest_Å": 2.05, "mean_Å": 2.2}, "Ta": {"count": 7, "shortest_Å": 2.43, "mean_Å": 2.78}}, "charge_e": -0.24, "volume_Å³": 15.8, "moment_μB": 0.0}, "jump_Å": 3.85, "neighbours_left_behind": 8, "other_atoms_that_moved_over_1_Å": ["Ta 1.2"], "band": [[0.0, 0.0], [0.0, 0.17], [0.1, 0.1], [0.1, 0.19], [0.8, 0.6], [1.2, 1.14], [1.8, 1.52], [2.3, 1.67], [2.7, 1.65], [3.4, 1.63], [3.9, 1.61]], "other_bands'_tops_eV": ["1.67 (to no well)", "2.88 (unfinished)", "4.28 (unfinished)"], "moved_with_spin": false, "rise_in_the_cell's_pressure_from_start_to_top_GPa": 2.1}}], "run_times": ["a search for paths on the learned potential PET-MAD-S 1.6 (113 atoms): 4,253 s on 16 vCPUs (AMD EPYC).", "r²SCAN relaxations and elastic bands in our DFT code, for a guest in a void, 14 runs (113 atoms): 935 to 7,488 s each on 16 vCPUs (AMD EPYC 9755, Intel Xeon, Intel Xeon 6975P-C, Intel Xeon Platinum 8488C).", "searches for saddles and their ends with a learned potential, and not DFT, 7 runs (113 atoms): 35 to 101 s each on one shared H100.", "r²SCAN relaxations and elastic bands in our DFT code, for a guest in a void, 5 runs (113 atoms): 26 to 43 s each on one H100.", "searches for lower electronic states, and single points in r²SCAN, PBEsol and RPBE, in our DFT code, 6 runs (112 to 113 atoms): 44 to 137 s each on one H100.", "searches for lower electronic states, and single points in r²SCAN, PBEsol and RPBE, in our DFT code, 3 runs (112 to 113 atoms): 3,563 to 9,930 s each on 16 vCPUs (AMD EPYC, Intel Xeon).", "a search for paths on the learned potential PET-MAD-S 1.6, 3 runs (113 atoms): 855 to 2,370 s each on 4 vCPUs (AMD EPYC).", "r²SCAN relaxation of an element's crystal in our DFT code (4 atoms): 23 s on 8 vCPUs (AMD EPYC).", "PBEsol relaxation of an element's crystal in our DFT code (4 atoms): 18 s on 8 vCPUs (AMD EPYC).", "RPBE relaxation of an element's crystal in our DFT code (4 atoms): 18 s on 8 vCPUs (AMD EPYC).", "searches for lower electronic states, and single points in r²SCAN, PBEsol and RPBE, in our DFT code (112 atoms): 43 s on one H200."]}